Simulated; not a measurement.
{"formula": "Cs2La2ZrSe6", "space_group": "C2/m", "property": "refractive index and optical absorption", "method": {"name": "r²SCAN+rVV10 by independent particles, moved to HSE06's gap, without excitons, local fields, phonons or spin–orbit coupling", "program": "dft", "known_error": "In our tests on 54 crystals with direct gaps over 1.2 eV, it missed the refractive index measured below the gap by 3% on average, while Abbe numbers were about a quarter too high, and absorption near the edge was often only half the measured."}, "notes": ["r²SCAN+rVV10 misplaces the f levels of La, so the transitions from or to them are unreliable.", "The onsets share the error of HSE06's gap. In our tests on 150 semiconductors to which it gave 1 to 4 eV, HSE06 missed the measured gap by 0.3 eV on average, and was up to about 1 eV too narrow in ionic ones.", "Coordinates of k are in the reciprocal axes of the conventional cell.", "The remaining notes are on the crystal's structure and ground state.", "The gap in r²SCAN+rVV10 is typically 20 to 30% too narrow, by our tests."], "values": {"refractive_index_at_long_wavelengths": 2.32, "electronic_permittivity": 5.39, "refractive_index_at_589_nm": 2.54, "refractive_index_at_589_nm_by_polarisation": {"perpendicular to the ab plane": 2.36, "along a": 2.61, "along b": 2.63}, "birefringence_at_long_wavelengths": 0.17, "birefringence_at_589_nm": 0.266, "abbe_number": null, "onset_of_direct_absorption_at_1_per_μm_eV": 2.95, "onset_above_band_gap_eV": 0.42, "onset_of_direct_absorption_at_10_per_μm_eV": 3.08, "direct_absorption_at_589_nm_per_μm": 0, "efficiency_of_an_ideal_solar_cell_0.5_μm_thick_by_direct_absorption_percent": 4.6}, "structure": {"cell": {"a": 7.393, "b": 12.658, "c": 8.8, "beta": 106.87}, "sites": [["Cs", "4g", 0, 0.1729, 0], ["La", "4h", 0, 0.3336, 0.5], ["Zr", "2c", 0, 0, 0.5], ["Se", "4i", 0.2389, 0, 0.3152], ["Se", "8j", 0.2179, 0.1524, 0.6859]], "relaxed_in": "r²SCAN+rVV10", "starting_structure": "a calculated one from the Alexandria database"}, "ground_state": {"method": "r²SCAN+rVV10", "program": "dft", "energy_above_hull_meV_per_atom": 42, "magnetic_order": "none"}, "notes_on_the_results": {"notes": ["Every transition is moved up by 0.50 eV, which makes the least direct gap 2.70 eV, as in HSE06. The band gap in HSE06 is 2.52 eV, and without phonons nothing is absorbed between the two.", "The transition across r²SCAN+rVV10's least direct gap, at the zone-boundary point k = (0, 1, 0), is forbidden or nearly so: its Kane energy 2|p|²/m is under 0.01 eV. The first transition at that point whose mean Kane energy is 1 eV or more lies 0.25 eV higher.", "The polarisations' onsets lie close together: their spread, from where one reaches 1 per μm to where all do, is 0.06 eV.", "Up to 10 eV, the mean ε₂, smoothed by 0.1 eV, has peaks of 9.0 at 3.3 eV, 5.1 at 4.4 eV and 6.8 at 7.2 eV.", "The mean index rises by 0.2409 from 656 to 486 nm, for an Abbe number of 6.4, which doesn't count, since the crystal absorbs at or near those wavelengths.", "Sunlight (AM1.5G) offers 5.9 mA/cm² above the band gap of 2.52 eV, of which a film 500 nm thick on a mirror, with no reflection at its front, absorbs 2.3 by direct transitions. With only the radiative loss of a perfect absorber with that gap, a film's efficiency would be 4.6%.", "Spin–orbit coupling, which is left out, narrows the band gap by 0.14 eV, but hardly changes the least direct one."]}, "run_times": {"this_property": ["HSE06 single point with band energies (11 atoms, 24 k-points, bands at 2 k-points): 20 s on 16 vCPUs (AMD EPYC).", "r²SCAN+rVV10 single point with independent-particle optics (11 atoms, 48 k-points, 171 bands, k·p interpolation between the k-points): 66 s on 4 vCPUs (AMD EPYC).", "r²SCAN+rVV10 single point with independent-particle optics (11 atoms, 48 k-points, 1 k-point for the optics, 52 empty bands): 47 s on 4 vCPUs (Intel Xeon).", "Together these used 13 vCPU-minutes."]}}